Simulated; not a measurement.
{"formula": "CdBrCl", "space_group": "R3m", "property": "Bader charges", "method": {"name": "r²SCAN+rVV10, with Bader's analysis of the density", "program": "our DFT code", "known_error": "In our tests on over 100 crystals, our DFT code's and VASP's mean charges of an element differed by 0.01 e in the median, and by about 0.3 e at most, in perchlorates, where our DFT code's match a calculation with all the electrons."}, "notes": ["A Bader charge is not an oxidation state: in a salt it's usually smaller, and in an alloy it also counts how the atoms share the space.", "Our own script averages the atoms' charges, and gives any maximum of the density on a bond between two like atoms of a non-metal or metalloid to those atoms.", "The remaining notes are on the crystal's structure and ground state.", "The gap of a halide in r²SCAN+rVV10 is typically 25 to 35% too narrow, by our tests."], "values": {"mean_charges_e": {"Cd": 1.15, "Br": -0.53, "Cl": -0.62}, "mean_basin_volumes_Å3": {"Cd": 16.3, "Br": 33.7, "Cl": 29.7}}, "structure": {"cell": {"a": 3.91, "c": 18.154}, "sites": [["Cd", "3a", 0, 0, 0], ["Br", "3a", 0, 0, 0.2456], ["Cl", "3a", 0, 0, 0.7441]], "relaxed_in": "r²SCAN+rVV10", "starting_structure": "a calculated one from the Alexandria database"}, "ground_state": {"method": "r²SCAN+rVV10", "program": "our DFT code", "energy_above_hull_meV_per_atom": 6, "magnetic_order": "none"}, "run_times": {"this_property": ["Our DFT code, r²SCAN+rVV10 single point with Bader charges (3 atoms, 500 k-points): 8 s on 4 vCPUs (Intel Xeon)."]}}